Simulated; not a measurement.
{"formula": "SiBiP", "space_group": "Cc", "property": "Bader charges", "method": {"name": "r²SCAN+rVV10, with Bader's analysis of the density", "program": "our DFT code", "known_error": "In our tests on over 100 crystals, our DFT code's and VASP's mean charges of an element differed by 0.01 e in the median, and by about 0.3 e at most, in perchlorates, where our DFT code's match a calculation with all the electrons."}, "notes": ["A Bader charge is not an oxidation state: in a salt it's usually smaller, and in an alloy it also counts how the atoms share the space.", "Our own script averages the atoms' charges, and gives any maximum of the density on a bond between two like atoms of a non-metal or metalloid to those atoms.", "Electrons between the atoms, as in an electride, count as an atom's unless the density has a maximum there.", "The values leave out spin–orbit coupling."], "values": {"mean_charges_e": {"Si": 1.46, "Bi": 0.11, "P": -1.57}, "mean_basin_volumes_Å3": {"Si": 12.6, "Bi": 33.6, "P": 28.4}}, "structure": {"cell": {"a": 15.515, "b": 3.457, "c": 6.044, "beta": 113.01}, "sites": [["Si", "4a", 0, 0.2384, 0], ["Bi", "4a", 0.19, 0.1819, 0.1932], ["P", "4a", 0.4277, 0.2396, 0.7597]], "relaxed_in": "r²SCAN+rVV10", "starting_structure": "a calculated one from the Alexandria database"}, "ground_state": {"method": "r²SCAN+rVV10", "program": "our DFT code", "energy_above_hull_meV_per_atom": 41, "magnetic_order": "none"}, "run_times": {"this_property": ["Our DFT code, r²SCAN+rVV10 single point with Bader charges (6 atoms, 588 k-points): 9 s on 16 vCPUs (AMD EPYC)."]}}